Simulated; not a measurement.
{"title": "Selective deposition: binding and first reactions of Ru(EtCp)₂ [bis(ethylcyclopentadienyl)ruthenium] on hydroxylated wurtzite ZnO(0001), with 5.6 bridging OH per nm²", "notation": "A star marks what is bound to the surface. EtCp is ethylcyclopentadienyl.", "series": [{"series": "Selective deposition: Ru(EtCp)₂ [bis(ethylcyclopentadienyl)ruthenium] on each surface", "what_changes": "the surface"}, {"series": "Selective deposition: each precursor on hydroxylated wurtzite ZnO(0001), with 5.6 bridging OH per nm²", "what_changes": "the precursor"}], "method": {"slab": "The slab was cut from the bulk crystal, with 4 bilayers, of which the lowest 2 are held. It has one OH for every two top Zn, at places that were sought with the learned potential PET-MAD and ranked in r²SCAN+rVV10. Its back has H on half of the O, which fills its bands. For this record DFT relaxed all but the 54 held atoms of the slab's 114 (Zn₄₈H₁₂O₅₄), in a periodic cell of 11.17 by 11.17 Å at 120° (1.08 nm²) that is 35 Å high.", "dft": "Plane-wave PAW DFT, with a cutoff of 540 eV (around which the plane waves fade out), the Γ point alone, Gaussian smearing of 0.01 eV and a dipole correction. Each gas is one molecule in a box, at the same cutoff. Structures were converged on r²SCAN+rVV10's own forces, to 0.03 eV/Å unless a doubt says otherwise, by our optimiser, in which a learned potential only chooses the next point. Each energy is then a single point with a search for lower electronic states, magnetic ones included. The values in HSE06-D3(BJ), optB88-vdW, rev-vdW-DF2 and ωB97M-V are such single points on r²SCAN+rVV10's structures, and not those methods' own minima or saddles. ωB97M-V was run only where r²SCAN+rVV10 gives the slab a gap of over 1.2 eV in all the states concerned.", "search_for_poses": "Poses of the whole molecule were proposed by the learned potential PET-MAD-S 1.6.0 and another learned potential, from 240 starts and by brief heating. DFT relaxed 7 of the lowest. The bound state is the lowest that stayed whole, of those and of the reactions' own starts, and a lower one may exist.", "search_for_reactions": "The sorts of reaction were chosen by rule, from the molecule's groups and the face's sites. Each was searched with the potential PET-MAD (PET-MAD-S 1.6, learned from r²SCAN without spin), with D3(BJ) added, from many docked starts at a few sites of each kind and from the lowest poses, by climbing from half-made bonds and by driving them. A second search with a learned potential proposed further paths. DFT followed the likeliest paths of the likeliest sorts, going by their tops and by how firmly their products are held. A product is its own path's, and a lower one may lie at another site. A saddle has a negative curvature in DFT, and was followed down on both sides. No barrier was searched for between the gas, the bound state and a path's own start. A lower path, or another reaction altogether, may exist.", "warnings": "The optimiser's points go through the program's interface for dynamics, which can warn of a trajectory's energy whenever the search jumps to an unrelated structure. A real change of electronic state at a given structure shows against its single point, and is then listed as a doubt.", "states": "All of these are r²SCAN+rVV10's, unless a key names another method. An atom's number is its place in the cell, and a bonded neighbour is any atom within about 1.3 times the sum of the covalent radii, which at a saddle can be a mere contact. Energies count from the surface before the step, with any arriving gas far away. An imaginary wavenumber is from DFT's curvature along a direction that the optimiser's model gave, so its size is a lower limit. A slab's gap and edges are those of the whole thin slab at its k-points, surface states and underside included, so they aren't the material's own. Where a molecule has no bound empty level, its LUMO is a state of its box. The dipole is the whole cell's, and is positive where its positive end is on top. Lists of vibrations hold the other atoms still, and so can give a smaller imaginary one. Positions are those of the molecule and the atoms that hold it, with the vacuum along +z."}, "known_errors": ["This method's transition states missed our check against measurements: r²SCAN+rVV10 put 18 of 19, mostly of small molecules on silicon and metals, lower against the gas than experiments do, and was off by 0.38 eV on average (76% of their mean size, or 3.7 decades in a rate at 250 °C), and rev-vdW-DF2 by 0.30 eV (59%). A second check judged r²SCAN+rVV10's mean errors by pass marks that we fixed beforehand. Its measurements are mostly of small molecules, and its desorptions mostly of weakly bound ones, near 200 K. The 55 free-energy barriers to desorption from metals were 22% off, mostly too high, which passes, but is no better than guessing one value for all (rev-vdW-DF2 was 30% off, mostly too low, and misses). Without Au and Ag r²SCAN+rVV10's error is 32%, which would miss. The 31 on bare oxides and graphite were 18% off, which passes (rev-vdW-DF2 was 29% off, and misses). The 20 prefactors of desorption were 1.5 decades off, mostly too high, which only just passes, but is no better than guessing one value for all. The 16 free-energy barriers to a first reaction on metals were 26% off, mostly too low, which misses (rev-vdW-DF2 was 26% off, mostly too low, and misses). The 14 free-energy barriers to a layer's decomposition on metals were 51% off, mostly too high, which misses, and is no better than guessing one value for all (rev-vdW-DF2 was 50% off, and misses). The worst was four times too high, in a perfect layer that left its fragments no free site, and 3 more layers gave no value. The 10 chances that a precursor reacts at a collision were 4.2 decades off, too high in 8, which misses, and is no better than guessing one value for all (rev-vdW-DF2 was 4.0 decades off, too high in 8, and misses). About half of those references are our estimates from the dose that saturates a face, whereas the calculation is for its best site. The 12 chances that H₂ or CH₄ reacts at a collision with a metal were 1.6 decades off, too high in 12, which passes (rev-vdW-DF2 was 1.0 decades off, too high in 10, and passes). The 43 full layers' densities were 27% off, which misses. On metals the outcome was right for 42 of 43 molecules that react on heating, and 18 of 27 that leave whole, which misses. Another 5 of its slowest cases hadn't ended. No rate was checked for a precursor of Mo, Ru or Hf, on a native oxide, or for any precursor on a layer.", "In r²SCAN+rVV10, 39 bound states moved by 0.02 eV on average (1% of the binding), and by 0.2 eV at most. The tops of 34 fastest reactions moved by 0.11 eV (11% of the barrier): four were lower by 0.1 to 0.5 eV, and three were higher, the worst by 0.8 and 1.2 eV. Once a slower reaction's top fell by 0.5 eV, which made it the fastest. Both searches share their potentials and their rules for sites, so they can miss the same path.", "Outside the rates, energies are electronic ones, extrapolated to no smearing, with no zero-point, thermal or entropy terms and no spin–orbit coupling. They hold for this slab and coverage, and the slab's size wasn't varied for this case.", "The face is one ideal slab, without steps, defects or impurities other than any that its description names, and it carries one such molecule in each cell.", "These are calculated steps on ideal slabs, and no forecast of whether or where a film grows, even where the methods agree. A rule that we built on such steps called 22 of 50 published cases of selective deposition rightly (44%), where always saying “no selectivity” gets 25."], "doubts": ["The slab is undoped, so the field of the crystal's spontaneous polarisation isn't screened by carriers."], "binding": {"value": {"quantity": "adsorption energy, which is negative where it binds. With its sign turned it's the barrier to desorption, if none lies in the way of adsorption", "eV": {"r²SCAN+rVV10": -1.16, "HSE06-D3(BJ)": -1.17, "optB88-vdW": -1.2, "rev-vdW-DF2": -0.85, "ωB97M-V": -1.19}, "agreement": "The slab's 5 methods with dispersion agree on the sign, and span 0.35 eV, or 30% of r²SCAN+rVV10's value."}, "relaxed_poses_above_the_lowest_in_r²SCAN+rVV10_eV": "0.00, 0.03, 0.03, 0.07, 0.09, 1.41, 1.51. These are the relaxations' own energies, before any search for a lower magnetic state.", "held_by": "no bond or hydrogen bond, going by distances", "shortest_distances_Å": {"its H to the face's Zn": 2.54}, "states": {"the surface alone": {"bonded_neighbours_Å": {"Zn95": "O88 1.98, O81 2.05, O83 2.05, O103 2.20, O107 2.21", "Zn101": "O89 1.94, O87 1.94, O83 1.95, O108 2.09"}, "bader_charges_e": {"Zn95": 1.34, "Zn101": 1.29}, "gap_eV": {"r²SCAN+rVV10": 1.57, "HSE06-D3(BJ)": 2.86}, "band_edges_from_the_vacuum_eV": {"r²SCAN+rVV10": {"highest_filled": -4.23, "lowest_empty": -2.67}, "HSE06-D3(BJ)": {"highest_filled": -4.99, "lowest_empty": -2.13}}, "dipole_e_Å": 0.35}, "the free molecule": {"bonded_neighbours_Å": {"Ru115": "10 C at 2.18 to 2.19", "H141": "C134 1.10", "H145": "C136 1.08"}, "bader_charges_e": {"Ru115": 0.66, "H141": -0.01, "H145": 0.03}, "homo_lumo_gap_eV": {"r²SCAN+rVV10": 4.27, "HSE06-D3(BJ)": 5.01}}, "the bound molecule": {"bonded_neighbours_Å": {"Zn95": "O88 1.98, O83 2.05, O81 2.05, O103 2.21, O107 2.22", "Zn101": "O87 1.94, O89 1.94, O83 1.95, O108 2.09", "Ru115": "10 C at 2.17 to 2.22", "H141": "C134 1.10", "H145": "C136 1.08"}, "bader_charges_e": {"Zn95": 1.34, "Zn101": 1.29, "Ru115": 0.63, "H141": 0.0, "H145": 0.04, "sum over the atoms from the gas": -0.03}, "gap_eV": {"r²SCAN+rVV10": 1.61, "HSE06-D3(BJ)": 2.92}, "dipole_e_Å": 0.35}}, "vibrations": {"method": "r²SCAN+rVV10, harmonic, with imaginary wavenumbers written as negative", "moving_atoms": "C14H18Ru", "zero_point_energy_less_the_reactants_eV": 0.01, "wavenumbers_per_cm": [3229, 3229, 3217, 3215, 3208, 3206, 3202, 3183, 3086, 3082, 3081, 3072, 3053, 3016, 3013, 3010, 2999, 2957, 1500, 1492, 1491, 1487, 1484, 1480, 1468, 1466, 1415, 1414, 1404, 1392, 1389, 1382, 1378, 1370, 1331, 1328, 1290, 1282, 1243, 1242, 1225, 1216, 1095, 1086, 1071, 1069, 1065, 1058, 1057, 1053, 1037, 1027, 990, 982, 917, 905, 898, 888, 873, 856, 852, 840, 831, 824, 811, 803, 796, 785, 657, 636, 607, 604, 602, 594, 473, 467, 421, 413, 391, 375, 352, 350, 275, 253, 239, 231, 195, 160, 155, 129, 94, 86, 68, 64, 52, 45, 35, 22, 18]}, "positions_Å": "O81 -3.79 3.19 14.97; O83 -3.79 -0.04 14.96; O87 -1.04 1.60 14.60; O88 -6.63 1.58 14.61; O89 -1.07 -1.67 14.57; Zn95 -4.90 1.57 15.56; Zn101 -1.86 -0.03 15.24; O103 -5.90 -0.04 16.70; O107 -5.89 3.19 16.71; O108 -0.30 -0.06 16.64; Ru115 -1.30 -1.21 19.97; C116 0.81 -1.40 19.36; C117 0.63 -0.11 19.97; C118 0.93 1.22 19.36; C119 2.29 1.27 18.65; C120 0.20 -0.35 21.31; C121 0.12 -1.76 21.53; C122 0.50 -2.41 20.32; H123 1.15 -1.57 18.35; H124 0.17 1.49 18.62; H125 0.89 1.98 20.14; H126 3.11 1.03 19.34; H127 2.48 2.26 18.23; H128 2.32 0.55 17.83; H129 -0.02 0.42 22.04; H130 -0.17 -2.25 22.45; H131 0.57 -3.47 20.16; C132 -3.28 -0.42 20.40; C133 -2.96 -0.10 19.04; C134 -2.94 1.26 18.41; C135 -2.72 2.41 19.39; C136 -2.77 -1.34 18.35; C137 -2.98 -2.42 19.27; C138 -3.30 -1.84 20.54; H139 -3.48 0.29 21.18; H140 -2.16 1.29 17.64; H141 -3.90 1.41 17.89; H142 -1.79 2.28 19.94; H143 -3.54 2.48 20.11; H144 -2.69 3.36 18.85; H145 -2.52 -1.45 17.31; H146 -2.93 -3.47 19.03; H147 -3.52 -2.39 21.44"}, "reactions": [{"sort": "scission of its Ru–EtCp bond", "equation": "Ru(EtCp)₂ → Ru(EtCp)* + EtCp*", "reacting_bonds": {"where_the_path's_search_began": "with the molecule's Ru brought to an OH bonded to three Zn, and its C to a Zn atom bonded to four O", "bonds_to_form": ["Ru115–O105", "C136–Zn100"], "bonds_to_break": ["Ru115–C132", "Ru115–C133", "Ru115–C136", "Ru115–C137", "Ru115–C138"]}, "outcome": "Three saddles were found on the path.", "doubts": ["Some of these results are doubtful; see the notes after them."], "values": [{"quantity": "barrier, from the bound molecule to the highest saddle", "eV": {"r²SCAN+rVV10": 1.59, "HSE06-D3(BJ)": 1.7, "optB88-vdW": 1.54, "rev-vdW-DF2": 1.63}, "agreement": "The slab's 4 methods with dispersion span 0.16 eV, or 10% of r²SCAN+rVV10's value."}, {"quantity": "energy of the highest saddle, from the reactants apart", "eV": {"r²SCAN+rVV10": 0.43, "HSE06-D3(BJ)": 0.54, "optB88-vdW": 0.34, "rev-vdW-DF2": 0.78}, "agreement": "The slab's 4 methods with dispersion agree on the sign, and span 0.44 eV, or 102% of r²SCAN+rVV10's value."}, {"quantity": "reaction energy with all the products on the surface, from the reactants apart", "eV": {"r²SCAN+rVV10": -0.74, "HSE06-D3(BJ)": -0.83, "optB88-vdW": -0.87, "rev-vdW-DF2": -0.47}, "agreement": "The slab's 4 methods with dispersion agree on the sign, and span 0.40 eV, or 54% of r²SCAN+rVV10's value."}], "notes": ["Where two minima follow each other on the path, the saddle between them wasn't located. They can differ in conformation or in bonding."], "states": [{"state": "the path's start", "is": "a minimum", "energy_eV": -1.13, "lengths_Å": {"Ru115–O105": 3.65, "C136–Zn100": 4.28, "Ru115–C132": 2.17, "Ru115–C133": 2.19, "Ru115–C136": 2.2, "Ru115–C137": 2.2, "Ru115–C138": 2.18}, "bonded_neighbours_Å": {"Zn100": "O86 1.94, O88 1.94, O82 1.94, O107 2.08", "O105": "H111 0.97, Zn99 2.07, Zn91 2.17, Zn94 2.20", "Ru115": "10 C at 2.17 to 2.20", "C132": "H139 1.08, C138 1.43, C133 1.43, Ru115 2.17", "C133": "C132 1.43, C136 1.43, C134 1.50, Ru115 2.19", "C136": "H145 1.08, C137 1.43, C133 1.43, Ru115 2.20", "C137": "H146 1.08, C136 1.43, C138 1.43, Ru115 2.20", "C138": "H147 1.08, C137 1.43, C132 1.43, Ru115 2.18"}, "bader_charges_e": {"Zn100": 1.29, "O105": -1.26, "Ru115": 0.64, "C132": -0.12, "C133": -0.1, "C136": -0.13, "C137": -0.12, "C138": -0.11, "sum over the atoms from the gas": -0.01}, "gap_eV": {"r²SCAN+rVV10": 1.6, "HSE06-D3(BJ)": 2.91}, "dipole_e_Å": 0.38}, {"state": "saddle 1", "is": "a saddle", "energy_eV": 0.3, "lengths_Å": {"Ru115–O105": 2.44, "C136–Zn100": 3.41, "Ru115–C132": 2.13, "Ru115–C133": 2.42, "Ru115–C136": 2.89, "Ru115–C137": 2.8, "Ru115–C138": 2.28}, "angles_deg": {"C132–Ru115–O105": 115, "C133–Ru115–O105": 83, "C136–Ru115–O105": 64, "C137–Ru115–O105": 75, "C138–Ru115–O105": 106, "Ru115–C136–Zn100": 131}, "imaginary_wavenumber_per_cm": 46, "bonded_neighbours_Å": {"Zn100": "O86 1.94, O88 1.94, O82 1.97, O107 2.08", "O105": "H111 0.97, Zn99 2.06, Zn91 2.12", "Ru115": "8 C at 2.09 to 2.42", "C132": "H139 1.08, C133 1.43, C138 1.43, Ru115 2.13", "C133": "C132 1.43, C136 1.43, C134 1.50, Ru115 2.42", "C136": "H145 1.08, C137 1.39, C133 1.43", "C137": "H146 1.09, C136 1.39, C138 1.43", "C138": "H147 1.08, C132 1.43, C137 1.43, Ru115 2.28"}, "bader_charges_e": {"Zn100": 1.3, "O105": -1.23, "Ru115": 0.74, "C132": -0.12, "C133": -0.1, "C136": -0.05, "C137": -0.09, "C138": -0.14, "sum over the atoms from the gas": -0.01}, "gap_eV": {"r²SCAN+rVV10": 0.6, "HSE06-D3(BJ)": 1.61}, "dipole_e_Å": 0.03, "other_bonds_since_the_reactants": "Zn91–O108 and Zn94–O105 parted"}, {"state": "intermediate 1", "is": "a minimum", "energy_eV": 0.22, "lengths_Å": {"Ru115–O105": 2.19, "C136–Zn100": 3.21, "Ru115–C132": 2.23, "Ru115–C133": 2.9, "Ru115–C136": 3.33, "Ru115–C137": 3.03, "Ru115–C138": 2.31}, "other_bonds_since_the_reactants": "Zn91–O108 and Zn94–O105 parted"}, {"state": "intermediate 2", "is": "a minimum", "energy_eV": 0.22, "lengths_Å": {"Ru115–O105": 2.2, "C136–Zn100": 3.18, "Ru115–C132": 2.24, "Ru115–C133": 2.97, "Ru115–C136": 3.36, "Ru115–C137": 3.01, "Ru115–C138": 2.29}, "other_bonds_since_the_reactants": "Zn91–O108 and Zn94–O105 parted"}, {"state": "saddle 2", "is": "a saddle", "energy_eV": 0.43, "lengths_Å": {"Ru115–O105": 2.13, "C136–Zn100": 3.19, "Ru115–C132": 2.34, "Ru115–C133": 3.19, "Ru115–C136": 3.68, "Ru115–C137": 3.31, "Ru115–C138": 2.46}, "angles_deg": {"C132–Ru115–O105": 92, "C133–Ru115–O105": 68, "C136–Ru115–O105": 58, "C137–Ru115–O105": 68, "C138–Ru115–O105": 91, "Ru115–C136–Zn100": 123}, "imaginary_wavenumber_per_cm": 77, "bonded_neighbours_Å": {"Zn100": "O88 1.94, O86 1.95, O82 1.97, O107 2.07", "O105": "H111 0.97, Zn99 2.01, Ru115 2.13", "Ru115": "C120 2.08, C117 2.11, C122 2.12, C121 2.13, C116 2.15, C132 2.34, C138 2.46, O105 2.13", "C132": "H139 1.08, C138 1.42, C133 1.43, Ru115 2.34", "C133": "C136 1.39, C132 1.43, C134 1.50", "C136": "H145 1.09, C133 1.39, C137 1.43", "C137": "H146 1.09, C138 1.42, C136 1.43", "C138": "H147 1.08, C137 1.42, C132 1.42, Ru115 2.46"}, "bader_charges_e": {"Zn100": 1.3, "O105": -1.22, "Ru115": 0.82, "C132": -0.13, "C133": -0.06, "C136": -0.09, "C137": -0.16, "C138": -0.12, "sum over the atoms from the gas": -0.04}, "gap_eV": {"r²SCAN+rVV10": 0.75, "HSE06-D3(BJ)": 1.65}, "dipole_e_Å": 0.02, "other_bonds_since_the_reactants": "Zn91–O105 parted"}, {"state": "intermediate 3", "is": "a minimum", "energy_eV": 0.07, "lengths_Å": {"Ru115–O105": 2.15, "C136–Zn100": 3.2, "Ru115–C132": 2.37, "Ru115–C133": 3.29, "Ru115–C136": 3.76, "Ru115–C137": 3.32, "Ru115–C138": 2.4}, "other_bonds_since_the_reactants": "Zn94–C137 and O106–Ru115 formed, and Zn91–O105 and Zn92–O106 parted"}, {"state": "intermediate 4", "is": "a minimum", "energy_eV": 0.35, "lengths_Å": {"Ru115–O105": 2.08, "C136–Zn100": 3.32, "Ru115–C132": 3.33, "Ru115–C133": 3.99, "Ru115–C136": 4.82, "Ru115–C137": 4.79, "Ru115–C138": 3.92}, "other_bonds_since_the_reactants": "Zn94–C137 and O106–Ru115 formed, and Zn91–O105, Zn92–O106, Zn94–O105, Zn94–O106 and Zn95–O103 parted"}, {"state": "saddle 3", "is": "a saddle", "energy_eV": 0.37, "lengths_Å": {"Ru115–O105": 2.08, "C136–Zn100": 3.16, "Ru115–C132": 3.41, "Ru115–C133": 4.28, "Ru115–C136": 5.3, "Ru115–C137": 5.25, "Ru115–C138": 4.14}, "angles_deg": {"C132–Ru115–O105": 67, "C133–Ru115–O105": 55, "C136–Ru115–O105": 50, "C137–Ru115–O105": 58, "C138–Ru115–O105": 69, "Ru115–C136–Zn100": 128}, "imaginary_wavenumber_per_cm": 40, "bonded_neighbours_Å": {"Zn100": "O86 1.95, O82 1.96, O88 1.97, O107 2.09", "O105": "H111 0.96, Zn99 1.95, Ru115 2.08", "Ru115": "O106 2.07, O105 2.08, C116 2.09, C120 2.09, C121 2.10, C122 2.12, C117 2.13", "C132": "H139 1.08, C138 1.39, C133 1.42", "C133": "C136 1.39, C132 1.42, C134 1.50", "C136": "H145 1.09, C133 1.39, C137 1.44", "C137": "H146 1.09, C138 1.44, C136 1.44, Zn94 2.17", "C138": "H147 1.08, C132 1.39, C137 1.44"}, "bader_charges_e": {"Zn100": 1.31, "O105": -1.18, "Ru115": 0.91, "C132": -0.05, "C133": -0.04, "C136": -0.12, "C137": -0.24, "C138": -0.11, "sum over the atoms from the gas": -0.01}, "gap_eV": {"r²SCAN+rVV10": 0.69, "HSE06-D3(BJ)": 1.65}, "dipole_e_Å": -0.31, "other_bonds_since_the_reactants": "Zn94–C137 and O106–Ru115 formed, and Zn91–O105, Zn92–O106, Zn94–O105, Zn94–O106 and Zn95–O103 parted"}, {"state": "the path's end", "is": "a minimum", "energy_eV": -0.74, "lengths_Å": {"Ru115–O105": 2.09, "C136–Zn100": 2.26, "Ru115–C132": 4.68, "Ru115–C133": 6.02, "Ru115–C136": 5.67, "Ru115–C137": 5.3, "Ru115–C138": 4.1}, "bonded_neighbours_Å": {"Zn100": "O86 1.95, O82 1.95, O88 1.96, C136 2.26", "O105": "H111 0.99, Zn99 2.09, Zn93 2.26, Ru115 2.09", "Ru115": "O106 2.04, O105 2.09, C120 2.08, C117 2.10, C122 2.10, C116 2.12, C121 2.13", "C132": "H139 1.08, C133 1.40, C138 1.44", "C133": "C132 1.40, C136 1.44, C134 1.50", "C136": "H145 1.09, C137 1.42, C133 1.44, Zn100 2.26", "C137": "H146 1.08, C138 1.41, C136 1.42", "C138": "H147 1.09, C137 1.41, C132 1.44, Zn94 2.27"}, "bader_charges_e": {"Zn100": 1.23, "O105": -1.24, "Ru115": 0.89, "C132": -0.14, "C133": -0.07, "C136": -0.21, "C137": -0.1, "C138": -0.19, "sum over the atoms from the gas": 0.07}, "gap_eV": {"r²SCAN+rVV10": 0.61, "HSE06-D3(BJ)": 1.72}, "dipole_e_Å": -0.36, "other_bonds_since_the_reactants": "Zn93–O105, Zn94–C138 and O106–Ru115 formed, and Zn91–O105, Zn92–O106, Zn93–O107, Zn94–O105, Zn94–O106, Zn95–O103 and Zn100–O107 parted"}], "vibrations_at_its_top": {"method": "r²SCAN+rVV10, harmonic, with imaginary wavenumbers written as negative", "moving_atoms": "C14H20O2Ru", "zero_point_energy_less_the_reactants_eV": -0.07, "wavenumbers_per_cm": [3738, 3673, 3209, 3189, 3187, 3181, 3168, 3166, 3146, 3127, 3092, 3087, 3081, 3069, 3050, 3010, 3004, 3002, 3001, 2908, 1524, 1505, 1498, 1484, 1478, 1474, 1470, 1467, 1419, 1399, 1393, 1390, 1385, 1381, 1373, 1369, 1332, 1326, 1277, 1274, 1251, 1231, 1222, 1211, 1089, 1074, 1067, 1064, 1057, 1052, 1051, 1043, 1025, 1013, 997, 975, 924, 910, 905, 869, 864, 858, 835, 829, 816, 809, 805, 785, 782, 763, 684, 659, 645, 617, 608, 596, 588, 574, 552, 512, 488, 461, 423, 414, 366, 345, 337, 329, 311, 284, 268, 252, 242, 238, 231, 208, 190, 165, 134, 131, 127, 105, 85, 76, 74, 66, 55, 52, 40, 21, -72]}, "positions_Å": {"saddle 2": "O82 1.74 3.14 14.96; O86 4.49 4.84 14.58; O88 4.51 1.60 14.58; Zn99 -1.91 3.25 15.36; Zn100 3.68 3.21 15.27; O105 -0.82 3.45 17.04; O107 5.23 3.24 16.65; H111 -0.39 2.66 17.38; Ru115 -1.07 4.80 18.67; C116 -3.13 5.42 18.61; C117 -2.99 4.16 19.28; C118 -3.62 2.86 18.91; C119 -4.90 2.61 19.71; C120 -2.12 4.37 20.42; C121 -1.73 5.76 20.45; C122 -2.32 6.38 19.31; H123 -3.74 5.61 17.73; H124 -3.84 2.86 17.84; H125 -2.90 2.05 19.09; H126 -4.69 2.51 20.78; H127 -5.39 1.69 19.38; H128 -5.61 3.43 19.60; H129 -1.83 3.61 21.12; H130 -1.10 6.23 21.19; H131 -2.21 7.42 19.03; C132 0.88 4.01 19.70; C133 1.35 2.77 19.17; C134 1.02 1.42 19.74; C135 1.96 0.30 19.28; C136 2.11 3.05 18.04; C137 2.11 4.46 17.82; C138 1.37 5.06 18.87; H139 0.55 4.13 20.73; H140 1.03 1.48 20.83; H141 -0.02 1.15 19.49; H142 2.99 0.52 19.58; H143 1.94 0.18 18.20; H144 1.67 -0.65 19.73; H145 2.60 2.31 17.43; H146 2.81 5.00 17.18; H147 1.39 6.11 19.12", "the path's end": "O82 1.72 3.09 14.75; O86 4.55 4.68 14.76; O88 4.54 1.55 14.83; Zn93 6.45 4.89 15.52; Zn94 0.88 4.74 15.39; Zn99 -2.10 3.34 15.37; Zn100 3.55 3.14 15.41; O105 -3.14 4.19 16.97; O106 -1.82 6.54 17.29; H111 -3.64 3.39 17.27; Ru115 -2.89 5.43 18.63; C116 -4.27 4.70 20.06; C117 -2.98 4.12 20.26; C118 -2.64 2.67 20.23; C119 -2.87 1.99 21.58; C120 -2.06 5.21 20.53; C121 -2.78 6.45 20.50; C122 -4.13 6.13 20.17; H123 -5.18 4.16 19.84; H124 -3.23 2.18 19.45; H125 -1.58 2.56 19.94; H126 -2.28 2.46 22.37; H127 -2.61 0.93 21.54; H128 -3.92 2.06 21.87; H129 -1.00 5.10 20.70; H130 -2.37 7.43 20.68; H131 -4.93 6.85 20.05; C132 0.88 2.79 17.76; C133 2.21 2.33 17.81; C134 2.68 0.97 18.20; C135 3.19 0.92 19.64; C136 3.07 3.46 17.60; C137 2.24 4.62 17.55; C138 0.90 4.22 17.60; H139 0.00 2.21 17.97; H140 1.89 0.23 18.06; H141 3.51 0.66 17.55; H142 2.40 1.17 20.35; H143 4.00 1.64 19.79; H144 3.58 -0.07 19.88; H145 4.13 3.49 17.85; H146 2.60 5.65 17.54; H147 0.04 4.88 17.74"}, "notes_on_the_results": {"doubts": ["Ru115–C132 and Ru115–C138 parted between intermediate 3 and intermediate 4, where no saddle was located, so the saddles given are those of other parts of the step.", "In saddle 2 the molecule comes within 2.4 Å of its periodic image, so the values are those of a crowded layer."]}}, {"sort": "exchange of its EtCp with the face's O–H", "equation": "O–H* + Ru(EtCp)₂ → O–Ru(EtCp)* + EtCpH", "reacting_bonds": {"where_the_path's_search_began": "at an OH bonded to three Zn, with that group's own hydrogen", "bonds_to_form": ["H112–C122", "Ru115–O106"], "bonds_to_break": ["O106–H112"], "bonds_free_to_break_or_stay": ["Ru115–C116", "Ru115–C117", "Ru115–C120", "Ru115–C121", "Ru115–C122"]}, "outcome": "Two saddles were found on the path.", "doubts": ["Some of these results are doubtful; see the notes after them."], "values": [{"quantity": "barrier, from the bound molecule to the highest saddle", "eV": {"r²SCAN+rVV10": 1.91, "HSE06-D3(BJ)": 2.14, "optB88-vdW": 1.8, "rev-vdW-DF2": 1.87}, "agreement": "The slab's 4 methods with dispersion span 0.34 eV, or 18% of r²SCAN+rVV10's value."}, {"quantity": "energy of the highest saddle, from the reactants apart", "eV": {"r²SCAN+rVV10": 0.75, "HSE06-D3(BJ)": 0.97, "optB88-vdW": 0.6, "rev-vdW-DF2": 1.02}, "agreement": "The slab's 4 methods with dispersion agree on the sign, and span 0.42 eV, or 56% of r²SCAN+rVV10's value."}, {"quantity": "reaction energy with all the products on the surface, from the reactants apart", "eV": {"r²SCAN+rVV10": 0.21, "HSE06-D3(BJ)": 0.46, "optB88-vdW": 0.01, "rev-vdW-DF2": 0.49}, "agreement": "The slab's 4 methods with dispersion agree on the sign, and span 0.48 eV, or 229% of r²SCAN+rVV10's value."}, {"quantity": "reaction energy with the by-product in the gas, from the reactants apart", "eV": {"r²SCAN+rVV10": 1.4, "HSE06-D3(BJ)": 1.47, "optB88-vdW": 1.14, "rev-vdW-DF2": 1.38}, "agreement": "The slab's 4 methods with dispersion agree on the sign, and span 0.33 eV, or 24% of r²SCAN+rVV10's value."}, {"quantity": "desorption energy of the by-product, which includes the surface's relaxation afterwards, with no barrier searched for", "eV": {"r²SCAN+rVV10": 1.19, "HSE06-D3(BJ)": 1.01, "optB88-vdW": 1.13, "rev-vdW-DF2": 0.89}, "agreement": "The slab's 4 methods with dispersion agree on the sign, and span 0.30 eV, or 25% of r²SCAN+rVV10's value."}], "notes": ["Where two minima follow each other on the path, the saddle between them wasn't located. They can differ in conformation or in bonding."], "states": [{"state": "saddle 2", "is": "a saddle", "energy_eV": 0.75, "lengths_Å": {"H112–C122": 1.32, "Ru115–O106": 2.12, "O106–H112": 1.3, "Ru115–C116": 3.61, "Ru115–C117": 3.2, "Ru115–C120": 2.32, "Ru115–C121": 2.39, "Ru115–C122": 3.18}, "angles_deg": {"O106–H112–C122": 154, "Ru115–C122–H112": 54, "H112–O106–Ru115": 97, "C116–Ru115–O106": 59, "C117–Ru115–O106": 79, "C120–Ru115–O106": 97, "C121–Ru115–O106": 78, "C122–Ru115–O106": 53}, "imaginary_wavenumber_per_cm": 1180, "bonded_neighbours_Å": {"O106": "Zn102 2.02, Zn92 2.06, Ru115 2.12", "H112": "C122 1.32", "Ru115": "C136 2.12, C137 2.14, C133 2.14, C138 2.17, C132 2.17, C120 2.32, C121 2.39, O106 2.12, O103 2.16", "C116": "H123 1.09, C117 1.37, C122 1.47", "C117": "C116 1.37, C120 1.46, C118 1.49", "C120": "H129 1.08, C121 1.41, C117 1.46, Ru115 2.32", "C121": "H130 1.08, C120 1.41, C122 1.46, Ru115 2.39", "C122": "H131 1.09, H112 1.32, C121 1.46, C116 1.47"}, "bader_charges_e": {"O106": -1.17, "H112": 0.37, "Ru115": 0.94, "C116": -0.12, "C117": -0.04, "C120": -0.13, "C121": -0.09, "C122": -0.17}, "gap_eV": {"r²SCAN+rVV10": 0.41, "HSE06-D3(BJ)": 1.37}, "dipole_e_Å": -0.13, "other_bonds_since_the_reactants": "O103–Ru115 formed, and Zn93–O107, Zn94–O106 and Zn95–O103 parted"}, {"state": "the path's end", "is": "a minimum", "energy_eV": 0.21, "lengths_Å": {"H112–C122": 1.1, "Ru115–O106": 2.1, "O106–H112": 2.41, "Ru115–C116": 3.56, "Ru115–C117": 3.14, "Ru115–C120": 2.2, "Ru115–C121": 2.2, "Ru115–C122": 3.21}, "bonded_neighbours_Å": {"O106": "Zn102 2.02, Zn92 2.03, Zn94 2.16, Ru115 2.10", "H112": "C122 1.10", "Ru115": "O106 2.10, O103 2.17, C133 2.16, C136 2.16, C132 2.19, C137 2.20, C121 2.20, C138 2.20, C120 2.20", "C116": "H123 1.09, C117 1.35, C122 1.50", "C117": "C116 1.35, C120 1.47, C118 1.49", "C120": "H129 1.09, C121 1.42, C117 1.47, Ru115 2.20", "C121": "H130 1.08, C120 1.42, C122 1.51, Ru115 2.20", "C122": "H112 1.10, H131 1.10, C116 1.50, C121 1.51"}, "bader_charges_e": {"O106": -1.18, "H112": 0.01, "Ru115": 1.01, "C116": -0.1, "C117": -0.03, "C120": -0.12, "C121": -0.09, "C122": 0.05}, "gap_eV": {"r²SCAN+rVV10": 0.75, "HSE06-D3(BJ)": 1.95}, "dipole_e_Å": 0.13, "other_bonds_since_the_reactants": "O103–Ru115 formed, and Zn93–O107 and Zn95–O103 parted"}, {"state": "the surface after the step", "is": "a minimum", "lengths_Å": {"Ru115–O106": 1.96}, "bonded_neighbours_Å": {"O106": "Ru115 1.96, Zn92 2.02, Zn94 2.13, Zn102 2.21", "Ru115": "O106 1.96, O103 2.14, C138 2.10, C137 2.12, C132 2.12, C136 2.12, C133 2.18"}, "bader_charges_e": {"O106": -1.15, "Ru115": 0.84}, "gap_eV": {"r²SCAN+rVV10": 0.42, "HSE06-D3(BJ)": 1.59}, "band_edges_from_the_vacuum_eV": {"r²SCAN+rVV10": {"highest_filled": -3.7, "lowest_empty": -3.28}, "HSE06-D3(BJ)": {"highest_filled": -4.41, "lowest_empty": -2.83}}, "dipole_e_Å": -0.04, "other_bonds_since_the_reactants": "O103–Ru115 formed, and Zn93–O107 and Zn95–O103 parted"}], "notes_on_the_results": {"doubts": ["Intermediate 1 lies 1.37 eV above the path's start. No path up to it was converged, so a higher saddle may lie there."]}}], "rates": {"about": "Rates are by transition-state theory, from each named method's energies on r²SCAN+rVV10's structures, with a value for each temperature. The spread is the range of the methods' logarithms. rev-vdW-DF2 and optB88-vdW are close kin, so their agreement shows little. Gases are ideal, with their translation, rigid rotation, symmetry number and spin. Calculated vibrations are r²SCAN+rVV10's harmonic ones, of the whole molecule and of the surface's light atoms that it engages. A small imaginary one counts as real, and any under 50 cm⁻¹ is raised to that. Every site is taken to cover 0.2 nm², to match the calculated one, to ignore its neighbours and to trap each molecule that strikes it while it's empty. Desorption follows from that by detailed balance. “At once” marks a constant over kT/h, about 10¹³ s⁻¹, where this theory fails and no spread is given. A reaction's rate is how fast an unreacted site is converted for good, if that were its only reaction. A product can fall back until its by-product leaves, or until a further step uses it up, which is assumed to take a second. Only the time that a site spends unreacted is counted, so a rate can exceed that step's. The rate includes the wait for a molecule, so it can't exceed the collisions, and methods that all reach that limit may still differ on the barrier. Tunnelling, other conformers and a weakly bound molecule's free gliding are left out, so the spread isn't the whole error. These are single steps on an ideal face, and not rates of growth.", "celsius": [150, 250, 350, 450], "gas_pressure_Pa": 10, "log10_collisions_with_a_site_per_second": [4.2, 4.1, 4.1, 4.1], "the_whole_molecule": {"vibrations": "calculated", "entropy_of_adsorption_J_per_mol_K_at_250_C_and_1_bar": -187, "desorption": {"log10_prefactor_per_second_at_250_C": 17.7, "arrhenius_activation_energy_eV_at_250_C": {"r²SCAN+rVV10": 1.06, "rev-vdW-DF2": 0.76, "optB88-vdW": 1.1, "HSE06-D3(BJ)": 1.07, "ωB97M-V": 1.09}, "log10_rate_constant_per_second": {"r²SCAN+rVV10": [5.0, 7.5, 9.1, 10.2], "rev-vdW-DF2": [8.7, 10.4, 11.6, 12.4], "optB88-vdW": [4.6, 7.1, 8.8, 10.0], "HSE06-D3(BJ)": [5.0, 7.4, 9.0, 10.2], "ωB97M-V": [4.6, 7.2, 8.8, 10.0], "spread": [4.1, 3.3, 2.8, 2.4]}}, "log10_share_of_sites_taken_if_it_did_not_react": {"r²SCAN+rVV10": [-0.9, -3.3, -5.0, -6.2], "rev-vdW-DF2": [-4.5, -6.3, -7.5, -8.3], "optB88-vdW": [-0.5, -3.0, -4.7, -5.9], "HSE06-D3(BJ)": [-0.8, -3.3, -5.0, -6.1], "ωB97M-V": [-0.6, -3.0, -4.7, -6.0], "spread": [4.0, 3.3, 2.8, 2.4]}}, "reactions": [{"equation": "Ru(EtCp)₂ → Ru(EtCp)* + EtCp*", "note": "By r²SCAN+rVV10 at 250 °C its product mostly falls back, so its rate rests on the assumed further step, and would be higher if that is quicker.", "vibrations": "calculated", "over_its_transition_state_from_the_bound_molecule": {"log10_prefactor_per_second_at_250_C": 13.0, "arrhenius_activation_energy_eV_at_250_C": {"r²SCAN+rVV10": 1.54, "rev-vdW-DF2": 1.58, "optB88-vdW": 1.49, "HSE06-D3(BJ)": 1.65}, "log10_rate_constant_per_second": {"r²SCAN+rVV10": [-5.3, -1.8, 0.6, 2.3], "rev-vdW-DF2": [-5.8, -2.2, 0.2, 2.0], "optB88-vdW": [-4.7, -1.3, 1.0, 2.7], "HSE06-D3(BJ)": [-6.6, -2.9, -0.3, 1.5], "spread": [1.9, 1.6, 1.3, 1.2]}}, "log10_reverse_rate_constant_per_second": {"r²SCAN+rVV10": [-0.5, 2.0, 3.8, 5.0], "rev-vdW-DF2": [-1.5, 1.2, 3.1, 4.4], "optB88-vdW": [-1.0, 1.6, 3.4, 4.7], "HSE06-D3(BJ)": [-2.9, 0.1, 2.1, 3.6], "spread": [2.4, 1.9, 1.7, 1.4]}, "log10_rate_of_first_reaching_its_product_per_site_per_second": {"r²SCAN+rVV10": [-6.2, -5.1, -4.4, -3.8], "rev-vdW-DF2": [-10.3, -8.5, -7.2, -6.3], "optB88-vdW": [-5.2, -4.2, -3.7, -3.2], "HSE06-D3(BJ)": [-7.5, -6.2, -5.3, -4.6], "spread": [5.1, 4.3, 3.5, 3.1]}, "log10_rate_per_site_per_second_if_it_were_the_only_reaction": {"r²SCAN+rVV10": [-6.3, -7.1, -8.2, -8.9], "rev-vdW-DF2": [-10.3, -9.7, -10.3, -10.7], "optB88-vdW": [-5.2, -5.9, -7.1, -8.0], "HSE06-D3(BJ)": [-7.5, -6.5, -7.4, -8.3], "spread": [5.1, 3.8, 3.2, 2.7]}}, {"equation": "O–H* + Ru(EtCp)₂ → O–Ru(EtCp)* + EtCpH", "vibrations": "calculated", "over_its_transition_state_from_the_bound_molecule": {"log10_prefactor_per_second_at_250_C": 12.4, "arrhenius_activation_energy_eV_at_250_C": {"r²SCAN+rVV10": 1.76, "rev-vdW-DF2": 1.72, "optB88-vdW": 1.64, "HSE06-D3(BJ)": 1.99}, "log10_rate_constant_per_second": {"r²SCAN+rVV10": [-8.6, -4.6, -1.8, 0.1], "rev-vdW-DF2": [-8.1, -4.1, -1.5, 0.4], "optB88-vdW": [-7.2, -3.4, -0.9, 0.9], "HSE06-D3(BJ)": [-11.3, -6.7, -3.7, -1.4], "spread": [4.1, 3.3, 2.8, 2.3]}}, "log10_reverse_rate_constant_per_second": {"r²SCAN+rVV10": [8.4, 9.3, 9.9, 10.4], "rev-vdW-DF2": [8.5, 9.4, 10.0, 10.5], "optB88-vdW": [7.8, 8.8, 9.5, 10.1], "HSE06-D3(BJ)": [8.7, 9.5, 10.1, 10.6], "spread": [0.9, 0.7, 0.6, 0.5]}, "desorption_of_its_by_product": {"log10_prefactor_per_second_at_250_C": 18.7, "arrhenius_activation_energy_eV_at_250_C": {"r²SCAN+rVV10": 1.1, "rev-vdW-DF2": 0.8, "optB88-vdW": 1.04, "HSE06-D3(BJ)": 0.92}, "log10_rate_constant_per_second": {"r²SCAN+rVV10": [5.5, 8.1, 9.7, 10.9], "rev-vdW-DF2": [9.1, 10.9, 12.2, 13.0], "optB88-vdW": [6.2, 8.6, 10.2, 11.3], "HSE06-D3(BJ)": [7.6, 9.8, 11.2, 12.2], "spread": [3.6, 2.8, 2.5, 2.1]}}, "log10_chance_that_a_colliding_molecule_reacts_before_it_leaves": {"r²SCAN+rVV10": [-16.4, -13.3, -11.3, -10.2], "rev-vdW-DF2": [-16.8, -14.6, -13.1, -11.9], "optB88-vdW": [-13.3, -10.9, -9.7, -9.0], "HSE06-D3(BJ)": [-17.3, -14.4, -12.8, -11.7], "spread": [4.0, 3.7, 3.4, 2.9]}, "log10_rate_per_site_per_second_if_it_were_the_only_reaction": {"r²SCAN+rVV10": [-12.3, -9.1, -7.2, -6.2], "rev-vdW-DF2": [-12.7, -10.4, -9.0, -7.9], "optB88-vdW": [-9.3, -6.8, -5.7, -5.0], "HSE06-D3(BJ)": [-13.2, -10.2, -8.7, -7.6], "spread": [3.9, 3.6, 3.3, 2.9]}}]}, "run_times": ["placing of the adsorbate's starts, by geometry alone: 8 s on 4 vCPUs (AMD EPYC).", "relaxations with a learned potential, and not DFT, 2 runs (147 atoms): 3 to 52 s each on one shared H100.", "anneals by molecular dynamics, and relaxations with a learned potential, and not DFT, 3 runs (130 to 147 atoms): 39 to 63 s each on one shared H100.", "search for poses with the learned potential PET-MAD-S 1.6.0 and D3 (147 atoms): 3,006 s on 16 vCPUs (AMD EPYC).", "r²SCAN+rVV10 relaxation, with the learned potential PET-MAD choosing the steps, 14 runs (114 to 147 atoms): 37 to 748 s each on 16 vCPUs (AMD EPYC, Intel Xeon).", "r²SCAN+rVV10 single point, with a search for lower electronic states, 23 runs (114 to 147 atoms): 50 to 515 s each on 16 vCPUs (AMD EPYC, Intel Xeon).", "r²SCAN+rVV10 relaxation of a molecule in the DFT code, with the learned potential PET-MAD choosing the steps, 2 runs (33 atoms): 48 to 336 s each on 16 vCPUs (AMD EPYC).", "r²SCAN+rVV10 single point of a molecule in the DFT code, with a search for lower electronic states (33 atoms): 36 s on 16 vCPUs (AMD EPYC).", "search for the step's paths with the learned potential PET-MAD and D3(BJ), 2 runs (147 atoms): 7,126 to 18,038 s each on 16 vCPUs (AMD EPYC, Intel Xeon).", "first guesses at the step's saddles with the learned potential PET-MAD and D3(BJ), 2 runs (147 atoms): 601 to 1,077 s each on 16 vCPUs (AMD EPYC, Intel Xeon).", "searches for saddles and their ends with a learned potential, and not DFT, 6 runs (147 atoms): 33 to 770 s each on one shared H100.", "turning groups about their bonds, with no energies, 2 runs: 3 to 4 s each on 4 vCPUs (Intel Xeon).", "checks of the proposed structures with the learned potential PET-MAD and D3(BJ), 2 runs (147 atoms): 1,075 to 2,198 s each on 8 vCPUs (AMD EPYC, Intel Xeon).", "r²SCAN+rVV10 search for saddles and their ends in the DFT code, with the learned potential PET-MAD choosing the steps, 2 runs (147 atoms): 1,039 to 3,132 s each on 32 vCPUs (AMD EPYC).", "rev-vdW-DF2 single point of a molecule in the DFT code, with a search for lower electronic states (33 atoms): 32 s on 16 vCPUs (AMD EPYC).", "optB88-vdW single point of a molecule in the DFT code, with a search for lower electronic states (33 atoms): 22 s on 16 vCPUs (AMD EPYC).", "HSE06-D3(BJ) single point of a molecule in the DFT code, with a search for lower electronic states (33 atoms): 10 s on one H200.", "rev-vdW-DF2 single point, with a search for lower electronic states, 2 runs (114 to 147 atoms): 56 to 69 s each on 16 vCPUs (AMD EPYC).", "optB88-vdW single point, with a search for lower electronic states, 2 runs (114 to 147 atoms): 36 to 69 s each on 16 vCPUs (AMD EPYC, Intel Xeon).", "HSE06-D3(BJ) single point, with a search for lower electronic states, 2 runs (114 to 147 atoms): 336 to 500 s each on 16 vCPUs (Intel Xeon).", "rev-vdW-DF2 single points on 5 structures in the DFT code, with a search for lower electronic states, 2 runs (147 atoms): 383 to 592 s each on 16 vCPUs (AMD EPYC, Intel Xeon).", "optB88-vdW single points on 5 structures in the DFT code, with a search for lower electronic states, 2 runs (147 atoms): 321 to 348 s each on 16 vCPUs (AMD EPYC).", "HSE06-D3(BJ) single points on 5 structures in the DFT code, with a search for lower electronic states, 2 runs (147 atoms): 1,143 to 1,586 s each on 16 vCPUs (AMD EPYC).", "r²SCAN+rVV10 search for saddles and their ends in the DFT code, with the learned potential PET-MAD choosing the steps, 2 runs (147 atoms): 1,713 to 1,939 s each on 16 vCPUs (AMD EPYC, Intel Xeon).", "r²SCAN+rVV10 relaxation of a molecule in the DFT code, with the learned potential PET-MAD choosing the steps (17 atoms): 24 s on 8 vCPUs (AMD EPYC).", "r²SCAN+rVV10 single point of a molecule in the DFT code, with a search for lower electronic states (17 atoms): 146 s on 8 vCPUs (Intel Xeon).", "rev-vdW-DF2 single point of a molecule in the DFT code, with a search for lower electronic states (17 atoms): 82 s on 8 vCPUs (Intel Xeon).", "optB88-vdW single point of a molecule in the DFT code, with a search for lower electronic states (17 atoms): 74 s on 8 vCPUs (Intel Xeon).", "HSE06-D3(BJ) single point of a molecule in the DFT code, with a search for lower electronic states (17 atoms): 114 s on 8 vCPUs (Intel Xeon).", "r²SCAN+rVV10 force constants by finite differences in the DFT code, 20 runs (33 to 147 atoms): 256 to 2,214 s each on 16 vCPUs (AMD EPYC, Intel Xeon).", "ωB97M-V single point, with a search for lower electronic states, 2 runs (114 to 147 atoms): 908 to 1,148 s each on 16 vCPUs (AMD EPYC, Intel Xeon).", "ωB97M-V single point of a molecule in the DFT code, with a search for lower electronic states (33 atoms): 20 s on one H200.", "r²SCAN+rVV10 force constants by finite differences in the DFT code (17 atoms): 588 s on 8 vCPUs (AMD EPYC)."]}